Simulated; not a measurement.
{"formula": "SiO2", "space_group": "Fm-3m", "property": "band gap", "method": {"name": "HSE06, without phonons or spin–orbit coupling, but for the values that name the coupling", "program": "dft"}, "caution": "The crystal's structure or ground state is in some doubt; see the notes after the results.", "structure": {"cell": {"a": 13.583}, "sites": [["Si", "8c", 0.25, 0.25, 0.25], ["Si", "32f", 0.1142, 0.1142, 0.1142], ["O", "32f", 0.1819, 0.1819, 0.1819], ["O", "48h", 0, 0.1375, 0.1375]], "relaxed_in": "r²SCAN", "starting_structure": "a calculated one from the Alexandria database"}, "values": {"band_gap_eV": 7.28, "gap_type": "direct", "valence_top_at": "Γ", "conduction_bottom_at": "Γ", "least_direct_gap_eV": 7.28, "band_gap_with_spin_orbit_eV": 7.28}, "measured": ["Measured on SiO2 (quartz, P3121): band gap 9.0 eV (approximate).", "Measured on SiO2 (phase not stated): band gap 9.0 eV (indirect).", "Measured on SiO2 (P42/mnm): optical gap 8.75 eV (single crystal, 290 K, optical absorption threshold)."], "ground_state": {"method": "r²SCAN", "program": "dft", "energy_above_hull_meV_per_atom": 25, "band_gap_eV": 6.31, "magnetic_order": "none"}, "notes_on_the_results": {"notes": ["Spin–orbit coupling doesn't change the gap in r²SCAN on this structure, and so is taken not to change HSE06's.", "The remaining notes are on the crystal's structure and ground state.", "The crystal lies 25 meV per atom above another structure of this formula, a measured one (COD 9005017) in space group P3_221."], "on_the_method": {"known_error": "In our tests on 19 crystals other than halides to which it gave over 6 eV, HSE06 missed the measured gap, mostly an edge of absorption, by 0.65 eV on average, and was usually too narrow."}}, "run_times": {"this_property": ["HSE06 single point with band energies (30 atoms, 2×2×2 k-mesh, bands at 1 k-point): 19 s on 16 vCPUs (Intel Xeon).", "r²SCAN+SOC single point with band energies (30 atoms, 16 k-points, with a search for the band edges over many further k-points): 24 s on 16 vCPUs (Intel Xeon).", "Together these used 11 vCPU-minutes.", "Of these, the runs added for a study of the band edges with spin–orbit coupling (methods run: r²SCAN+SOC) used 6.4 vCPU-minutes.", "A calculation may also rest on runs that weren't added for it."]}}